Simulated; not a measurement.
{"formula": "GdB4", "space_group": "P4/mbm", "property": "magnetic moments under pressure", "method": {"name": "r²SCAN, from cells of slightly less and more volume with the shape and atoms relaxed, at 0 K", "program": "dft", "known_error": "In our tests of r²SCAN on three strongly magnetic metals, the net moment's fall with pressure was within 12% of the measured one in two of them, but three times too small in YFe₂, and in 29 crystals whose d ln m/d ln V was 1 or more, another meta-GGA found no magnetic order in half, and typically differed by a factor of two in the rest."}, "notes": ["The remaining notes are on the crystal's structure and ground state.", "r²SCAN can choose the wrong magnetic order in a metal."], "values": {"log_moment_slope_with_log_volume": 0.03, "hydrostatic_bulk_modulus_GPa": 181}, "structure": {"cell": {"a": 7.136, "c": 4.044}, "sites": [["Gd", "4g", 0.1829, 0.6829, 0], ["B", "4e", 0, 0, 0.2035], ["B", "4h", 0.4125, 0.9125, 0.5], ["B", "8j", 0.0385, 0.1753, 0.5]], "relaxed_in": "r²SCAN", "starting_structure": "a calculated one from the Materials Project"}, "measured": ["The measured bulk modulus is 177.2 GPa, with its pressure derivative fixed at 4, at room temperature, by x-ray diffraction under pressure, on a powder (Yusa and Iga, 2025).", "A bulk modulus that is fitted to volumes under pressure depends on how fast the fit lets it rise with pressure, and can be off by several per cent. At room temperature it also tends to lie below its value at 0 K."], "ground_state": {"method": "r²SCAN", "program": "dft", "energy_above_hull_meV_per_atom": 0, "magnetic_order": "antiferromagnetic"}, "notes_on_the_results": {"notes": ["With 2% less and more volume (steps of 0.02 in ln V), and the shape and atoms relaxed, in the same magnetic order, the pressure changes by +3.76 and −3.49 GPa, which is a bulk modulus of 181 GPa. Each 1% of volume changes a by 0.32% and c by 0.36%.", "The integral of the spin density's size, which is 1.45 μB per atom, changes by −0.06% when squeezed and by +0.06% when stretched, so d ln m/d ln V is 0.03."]}, "run_times": {"this_property": ["r²SCAN relaxation in a fixed cell, 6 runs (20 atoms, 400 k-points, spin-polarised): from 49 s (2 steps) to 79 s (4 steps) on 16 vCPUs (AMD EPYC), summing to 6.4 min."]}}